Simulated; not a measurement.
{"formula": "FeGe", "space_group": "P6/mmm", "property": "relaxed structure and ground state", "method": {"name": "PBE0", "program": "dft", "in_general": "The crystal is relaxed with density functional theory in a plane-wave PAW code, using PBE0, a hybrid functional with a quarter of exact exchange, with spin. DFT starts from a learned potential's guess (PET-MAD or PET-OMat) where that lies near the starting structure, and from the starting structure too where the guess goes far. A few collinear magnetic orders are tried wherever a moment survives, and the relaxation keeps the starting symmetry unless such an order lowers it. All this is at 0 K, for perfectly ordered crystals, without zero-point energy, spin–orbit coupling, a Hubbard U or long-range dispersion forces. Here r²SCAN relaxes each crystal first and searches its magnetic orders. PBE0 then relaxes it again on a coarser k-mesh, and its energy is corrected to the usual mesh by the change that r²SCAN shows between the two. In HSE06, where we tested it, that leaves an error of about 2 meV per atom in an insulator, and up to 20 in a metal. Where both functionals give a crystal no moments and a gap of over 0.15 eV, and r²SCAN shows that the coarser mesh displaces its structure, that is corrected in the same way.", "caveats": ["In a magnetic alloy or element, PBE0 has several states of the d orbitals, and one of lower symmetry may lie below this one. In our tests in HSE06 one did in four of eight such metals, by 0.04 to 0.21 eV per atom. Opposed spins can themselves lower the symmetry and reach such a state, so the difference between the two orders may be off by as much."]}, "notes": ["In a magnetic alloy or element, PBE0 has several states of the d orbitals, and one of lower symmetry may lie below this one. In our tests in HSE06 one did in four of eight such metals, by 0.04 to 0.21 eV per atom. Opposed spins can themselves lower the symmetry and reach such a state, so the difference between the two orders may be off by as much.", "PBE0 began from r²SCAN's result, and ran on a coarser k-mesh. Its energy is corrected to the usual mesh by the change that r²SCAN shows between the two, which in a metal leaves it uncertain by 5 to 20 meV per atom."], "structure": {"cell": {"a": 5.066, "c": 4.213}, "sites": [["Fe", "3f", 0.5, 0, 0], ["Ge", "1a", 0, 0, 0], ["Ge", "2d", "1/3", "2/3", 0.5]], "relaxed_in": "PBE0", "starting_structure": "a calculated one from the Materials Project", "before_relaxation": {"space_group": "P6/mmm", "cell": {"a": 4.998, "c": 4.116}, "sites": [["Fe", "3f", 0.5, 0, 0], ["Ge", "1a", 0, 0, 0], ["Ge", "2d", "1/3", "2/3", 0.5]]}}, "values": {"volume_Å3_per_atom": 15.6, "density_g_per_cm3": 6.84, "formation_energy_eV_per_atom": 0.014, "band_gap_eV": 0.0, "magnetic_order": "ferromagnetic", "net_spin_moment_μB_per_formula_unit": 2.65, "largest_atomic_spin_moment_μB": 2.9}, "notes_on_the_results": {"notes": ["Relaxed FeGe: space group P6/mmm, 6 atoms in the primitive cell, 15.60 Å³ per atom, 6.84 g/cm³", "Neighbours: Fe has 4 Fe at 2.53 Å and 6 Ge (2 at 2.53 and 4 at 2.56 Å). Ge1 has 6 Fe at 2.53 Å. Ge2 has 6 Fe at 2.56 Å and 3 Ge at 2.92 Å.", "Formation energy: 0.014 eV per atom, from ferromagnetic bcc Fe (space group Im-3m) and Ge (space group Fd-3m).", "Magnetism: ferromagnetic, with a net moment of 2.65 μB per formula unit (μ₀M = 0.991 T). The moments within atomic spheres, whose radii are about 0.4 of each atom's shortest bond and so grow with it, are Fe 2.90, Ge1 −0.17, Ge2 −0.05 μB. r²SCAN searched the magnetic orders from nine collinear starts, and its best with opposed spins was then relaxed in PBE0 too. In PBE0 that lies 57 meV per Fe above parallel spins, give or take 40 on these k-meshes. In r²SCAN itself, the best order with opposed spins lies 0.7 meV per Fe below parallel spins.", "r²SCAN had relaxed the crystal to 14.67 Å³ per atom.", "Band gap (PBE0): none, so it is a metal."]}, "run_times": {"this_calculation": ["r²SCAN single point, 15 runs: from 4 s (6 atoms, 441 k-points, light settings) to 26 s (12 atoms, 216 k-points, spin-polarised, light settings) on 4 vCPUs, summing to 3.0 min.", "r²SCAN single point, 4 runs (12 atoms, spin-polarised): from 9 s (245 k-points, light settings) to 14 s (600 k-points) on 16 vCPUs, summing to 43 s.", "r²SCAN relaxation, 3 runs (spin-polarised, 7 steps): from 10 s (6 atoms, 576 k-points) to 28 s (12 atoms, 256 k-points) on 16 vCPUs (AMD EPYC), summing to 53 s.", "r²SCAN relaxation, 2 runs (12 atoms, spin-polarised): 39 s (320 k-points, 6 steps) and 1.7 min (256 k-points, 7 steps) on 4 vCPUs (Intel Xeon).", "PBE0 single point, 6 runs (spin-polarised): from 2.1 min (6 atoms, 150 k-points) to 9.5 min (12 atoms, 75 k-points) on 16 vCPUs, summing to 28 min.", "PBE0 relaxation, 2 runs (spin-polarised): 5.4 min (12 atoms, 75 k-points, 5 steps) and 18 min (6 atoms, 150 k-points, 7 steps) on 16 vCPUs.", "Together these used 15 vCPU-hours."]}}